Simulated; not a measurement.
{"fragment": "CH3CHOH", "formula": "C2H5O", "covered_by": "(MeCp)*, 3 in the cell, or 1.9 a nm²", "abbreviations": {"MeCp": "methylcyclopentadienyl, C6H7"}, "face": "Ru(0001)", "about": "Part of a network of reactions for the thermal atomic layer deposition of Ru on itself. The slab was cut from the crystal at rev-vdW-DF2's lattice (a = 2.711, c = 4.276 Å), and is 6.4 Å thick, with its lowest 50% of atoms held. In rev-vdW-DF2's tests of this slab with Cl, CO and an adatom, a finer k-mesh than the energies' moved an energy of adsorption by up to 0.01 eV (0.5%), a wider cell (where the site was the same) by 0.01 eV (0.6%), and more held layers by 0.07 eV (3.3%), where the percentages are of those energies' mean size.", "method": "Plane-wave PAW DFT in our DFT code. rev-vdW-DF2 made the structures and vibrations, from starts that learned potentials proposed, and r²SCAN+rVV10, optB88-vdW and RPBE are single points on those structures. optB88-vdW is close kin to rev-vdW-DF2, so their agreement shows little. RPBE has no dispersion, so it binds large fragments too weakly, to the slab and to each other. A star marks what is adsorbed. Energies are electronic, with no zero-point energy unless they say so. PET-MAD ran with D3 dispersion. The slab is Ru100, with its lowest 50 atoms held, in a cell of 1.59 nm² by 22.5 Å, with a dipole correction. Its k-mesh is 2×2 shifted for structures and 3×3 shifted for energies, which are extrapolated from a Gaussian smearing of 0.2 eV. Each energy had a search for lower electronic states. rev-vdW-DF2's also tested for a magnet, and the other methods have spin only where it found one. In a bond or a structure the slab's atoms are marked (s) and the layer's (l), and z is from the slab's highest atom under the layer alone. Atoms count as bonded within 1.22 times the sum of their covalent radii plus 0.1 Å, and hollows of different stacking aren't told apart. Wavenumbers are with the slab held still, so by the reduced mass the stretch of a bond to one of its atoms is too low, by up to about half where that atom is much the lighter. The layer is held still too, so the stretch of a heavy atom's bond to one of its light atoms can be several times too low. The layer's copies are spectators, and whatever the equation names is added to them. Every structure has that same count, which stay whole on the slab but are arranged anew, and its energy is taken against the layer alone, as its own search arranged it, which needn't be the lowest way. What is added can squeeze the spectators into the rest of a small cell, which can cost more than on a wide face at this coverage. Only a metal atom that is added, bare or in a complex, may bond to spectators, and not if one of its ligands is their like. Any other bond to one counts as another species, and so as another step. Whether such a layer would form, or last at a process's temperature, isn't tested here.", "the_layer_alone_in_rev-vdW-DF2": {"copies_by_their_bonds": {"C to 1 Ru (×5)": 2, "C to 1 Ru (×4); C to 2 Ru": 1}}, "known_errors": ["Against 9 binding energies of H, O and small molecules on Ru, Rh and Ir, derived from measurements, the mean absolute error was 0.33 eV (29% of the mean size) in rev-vdW-DF2, 0.49 (43%) in r²SCAN+rVV10, 0.33 (29%) in optB88-vdW and 0.29 (25%) in RPBE. In rev-vdW-DF2, all of them were too strong. RPBE's error is mostly that of NH₃ and two alkanes, which it binds too weakly or not at all. In rev-vdW-DF2, 7 differences between them of over 0.2 eV (0.61 on average) were 25% off, and 100% had the right sign. So rev-vdW-DF2 missed our pass mark (0.2 eV and 25%, with differences under 50% off and 85% right in sign). Trends between faces are barely tested. No measured case had a halogen, a precursor or a large ligand, or was on Mo or a compound.", "That check is of clean faces. Among spectators only two values were checked, water's binding among O on Ru and CO's barrier to burning among O on Rh (with 0.44 of a layer, against the measured 0.5), and the mean absolute error was 0.18 eV (20% of the mean size) in rev-vdW-DF2, 0.33 (37%) in r²SCAN+rVV10, 0.18 (21%) in optB88-vdW and 0.27 (30%) in RPBE. These are too few for a pass.", "A lower arrangement may exist. A fragment that is no step's reactant has seldom had such a start.", "Of 161 random states and tops on covered faces, a search twice as long from another seed found one lower by over 0.1 eV for 29 (18%), by 1.12 eV at most, and only a higher one for 25. It found one for 1 of the 2 that had none.", "In 14 random cases with no spin in the narrower cells, VASP's r²SCAN+rVV10 gave the saddles' heights over their two ends within 0.008 eV of this program's on average (1.0% of their mean size), and 0.04 eV at worst."], "search": "The learned potential PET-MAD relaxed 73 starts, and then 32 changes to the lowest. Some were set aside, as it bonded to a spectator (4 starts); a spectator broke up (2 starts). Another learned potential relaxed the lowest again. DFT relaxed 4 of the proposed structures.", "reaction": "2 CH4(g) + H2O(g) → CH3CHOH* + 2.5 H2(g)", "its_energy_eV": {"covered": {"rev-vdW-DF2": 1.39, "r²SCAN+rVV10": 1.42, "optB88-vdW": 1.37, "RPBE": 2.73, "range": "1.36 eV, 79% of their mean size (0.05 eV without RPBE)", "signs": "agree"}, "clean": {"rev-vdW-DF2": 1.23, "r²SCAN+rVV10": 1.24, "optB88-vdW": 1.26, "RPBE": 2.47}}, "rise_from_the_clean_face_eV": {"rev-vdW-DF2": 0.16, "r²SCAN+rVV10": 0.18, "optB88-vdW": 0.12, "RPBE": 0.26, "range": "0.14 eV, 78% of their mean size (0.06 eV without RPBE)", "signs": "agree"}, "in_rev-vdW-DF2": {"bonded": "C to 2 Ru; H to 1 Ru; O to 1 Ru", "bonded_on_the_clean_face": "C to 2 Ru; H to 1 Ru; O to 1 Ru", "bonds_to_the_slab_Å": {"C5–Ru(s)": [2.14, 2.5], "H6–Ru(s)": [1.98], "O7–Ru(s)": [2.25]}, "own_bonds_Å": {"C1–H2": 1.11, "C1–H3": 1.1, "C1–H4": 1.1, "C1–C5": 1.52, "C5–H6": 1.16, "C5–O7": 1.49, "O7–H8": 0.99}, "bader_charge_e": -0.31, "bader_charges_e": {"C1": 0.03, "H2": -0.01, "H3": 0.01, "H4": 0.01, "C5": 0.16, "H6": -0.04, "O7": -1.01, "H8": 0.54}, "work_function_eV": {"the_layer_alone": 3.84, "with_it": 3.69}, "wavenumbers_cm-1": "87 137 154 212 232 286 392 465 585 726 948 980 1020 1091 1219 1331 1345 1413 1426 2325 2897 2980 3029 3420", "to_the_nearest_spectators_Å": ["H4–H(l) 2.14", "H6–H(l) 3.04", "O7–H(l) 3.07"], "structure_Å": "C1 0.00 0.00 3.02; H2 -0.54 0.31 3.94; H3 1.07 0.25 3.14; H4 -0.08 -1.09 2.91; C5 -0.57 0.69 1.79; H6 -1.69 0.42 1.81; O7 -0.66 2.16 2.06; H8 0.27 2.47 2.18; Ru(s) 0.51 0.36 -0.03; Ru(s) -2.15 0.35 -0.11; Ru(s) -0.82 2.70 -0.12; H(l) -0.24 -3.20 2.60; H(l) -4.58 -0.17 2.56; H(l) -2.72 4.39 2.51"}, "notes": ["Some of the clean face's values are from a cell of another width."], "run_times": ["a search for a fragment's layers with the learned potential PET-MAD (217 atoms): 6,153 s on 16 vCPUs (AMD EPYC).", "anneals by molecular dynamics, and relaxations with a learned potential, and not DFT (139 atoms): 61 s on one shared H100.", "relaxations with a learned potential, and not DFT, 2 runs (139 to 147 atoms): 2 to 3 s each on one shared H100.", "rev-vdW-DF2 relaxation of a slab in our DFT code, 8 runs (139 to 147 atoms): 289 to 1,676 s each on 16 vCPUs (AMD EPYC, Intel Xeon).", "rev-vdW-DF2 single point on a slab in our DFT code, with a search for lower electronic states, 4 runs (139 to 147 atoms): 71 to 1,580 s each on 16 vCPUs (AMD EPYC, Intel Xeon).", "a search for a fragment's poses with the learned potential PET-MAD (108 atoms): 551 s on 16 vCPUs (AMD EPYC).", "a search for a fragment's poses among spectators with the learned potential PET-MAD (147 atoms): 711 s on 16 vCPUs (AMD EPYC).", "r²SCAN+rVV10 single point on a slab in our DFT code, with a search for lower electronic states, 2 runs (139 to 147 atoms): 377 to 582 s each on 16 vCPUs (AMD EPYC).", "optB88-vdW single point on a slab in our DFT code, with a search for lower electronic states, 2 runs (139 to 147 atoms): 105 to 137 s each on 16 vCPUs (AMD EPYC, Intel Xeon).", "RPBE single point on a slab in our DFT code, with a search for lower electronic states, 2 runs (139 to 147 atoms): 64 to 132 s each on 16 vCPUs (AMD EPYC, Intel Xeon).", "rev-vdW-DF2 force constants of an adsorbate by finite differences in our DFT code, 2 runs (147 atoms): 1,260 to 1,829 s each on 16 vCPUs (Intel Xeon)."]}